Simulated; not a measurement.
{"formula": "LaRhPd4", "space_group": "Cmmm", "property": "electric field gradients and quadrupole couplings", "method": {"name": "r²SCAN", "program": "our DFT code", "known_error": "In our tests on 74 crystals, 83 quadrupole couplings of various elements lay typically 10% from the measured ones, and within 25% four times in five, though small ones can be far off."}, "notes": ["The gradients are for atoms at rest. Vzz is the tensor's principal value of largest size. A coupling is the size of eQVzz/h, for the isotope's tabulated quadrupole moment Q (Stone, IAEA, INDC(NDS)-0833, 2021). A site's number counts its element's sites in the structure's order."], "caution": "Some of these results are doubtful; see the notes after them.", "structure": {"cell": {"a": 5.385, "b": 9.176, "c": 4.413}, "sites": [["La", "2a", 0, 0, 0], ["Rh", "2c", 0.5, 0, 0.5], ["Pd", "4f", 0.25, 0.25, 0.5], ["Pd", "4i", 0, 0.3386, 0]], "relaxed_in": "r²SCAN", "starting_structure": "a guess, made by putting other elements into another crystal's structure, and relaxing or resizing it with learned potentials"}, "values": {"sites": {"La": {"Vzz_1e21_V_per_m2": 9.78, "asymmetry": 0.16, "Vzz_axis": "along c", "isotope": "139La", "quadrupole_coupling_size_MHz": 48.7, "highest_NQR_line_MHz": 10.4}, "Rh": {"Vzz_1e21_V_per_m2": -0.64, "asymmetry": 0.22}, "Pd1": {"Vzz_1e21_V_per_m2": 6.24, "asymmetry": 0.64, "isotope": "105Pd", "quadrupole_coupling_size_MHz": 99.6, "highest_NQR_line_MHz": 28.0}, "Pd2": {"Vzz_1e21_V_per_m2": -4.52, "asymmetry": 0.56, "isotope": "105Pd", "quadrupole_coupling_size_MHz": 72.2, "highest_NQR_line_MHz": 20.6}}}, "ground_state": {"method": "r²SCAN", "program": "our DFT code", "energy_above_hull_meV_per_atom": 51, "magnetic_order": "none"}, "notes_on_the_results": {"notes": ["The gradient at Pd1 and Pd2 is what is left of large parts that cancel. In our repeats of gradients over 0.3 × 10²¹ V/m² that passed our other checks, our DFT code's and VASP's sizes differed by over a quarter at 3 of 36 sites of Pd and 12 of 55 of Pt.", "At Rh, Pd1 and Pd2, a coarser mesh of k-points may change the gradient by up to a quarter, or by 0.04 × 10²¹ V/m² where it is small."]}, "run_times": {"this_property": ["Our DFT code, r²SCAN single point with electric field gradients (6 atoms, 3,510 k-points): 15 s on 16 vCPUs (AMD EPYC).", "Our DFT code, r²SCAN single point with electric field gradients (6 atoms, 1,728 k-points): 43 s on 4 vCPUs (AMD EPYC).", "Together these used 6.9 vCPU-minutes."]}}